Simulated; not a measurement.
{"formula": "Rb3Zn2MnF9", "space_group": "P-3m1", "property": "Bader charges", "method": {"name": "r²SCAN+U (U = 1.7 eV on Mn), with Bader's analysis of the density", "program": "our DFT code", "known_error": "In our tests on over 100 crystals, our DFT code's and VASP's mean charges of an element differed by 0.01 e in the median, and by about 0.3 e at most, in perchlorates, where our DFT code's match a calculation with all the electrons."}, "notes": ["A Bader charge is not an oxidation state: in a salt it's usually smaller, and in an alloy it also counts how the atoms share the space.", "Our own script averages the atoms' charges, and gives any maximum of the density on a bond between two like atoms of a non-metal or metalloid to those atoms.", "The remaining notes are on the crystal's structure and ground state.", "In our tests on five chlorides and bromides, the gap in r²SCAN with a U was up to 1.5 eV too narrow. We have tested no fluoride, whose gap may be several eV too narrow.", "r²SCAN+U can choose the wrong magnetic order, or give one to a crystal that really has none."], "structure": {"cell": {"a": 5.869, "c": 7.191}, "sites": [["Rb", "1a", 0, 0, 0], ["Rb", "2d", "1/3", "2/3", 0.3318], ["Zn", "2d", "1/3", "2/3", 0.8371], ["Mn", "1b", 0, 0, 0.5], ["F", "3e", 0.5, 0, 0], ["F", "6i", 0.1701, 0.8299, 0.6715]], "relaxed_in": "r²SCAN+U (U = 1.7 eV on Mn)", "starting_structure": "a calculated one from the Alexandria database"}, "values": {"mean_charges_e": {"Rb": 0.9, "Zn": 1.51, "Mn": 1.65, "F": -0.82}, "mean_basin_volumes_Å3": {"Rb": 22.0, "Zn": 8.6, "Mn": 9.7, "F": 13.5}}, "ground_state": {"method": "r²SCAN+U", "program": "our DFT code", "energy_above_hull_meV_per_atom": 0, "magnetic_order": "antiferromagnetic"}, "run_times": {"this_property": ["Our DFT code, r²SCAN+U single point with Bader charges (30 atoms, 144 k-points, spin-polarised): 60 s on 16 vCPUs (Intel Xeon)."]}}